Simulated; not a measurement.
{"formula": "SrInSn4", "space_group": "F-43m", "property": "electric field gradients and quadrupole couplings", "method": {"name": "r²SCAN", "program": "dft", "known_error": "In our tests on 74 crystals, 83 quadrupole couplings of various elements lay typically 10% from the measured ones, and within 25% four times in five, though small ones can be far off."}, "notes": ["The gradients are for atoms at rest. Vzz is the tensor's principal value of largest size.", "Spin–orbit coupling is left out, which can move the gradients at and beside In and Sn. In our tests it moved some heavy elements' by next to nothing, and Bi's in Bi₂Se₃ by over half.", "The remaining notes are on the crystal's structure and ground state.", "r²SCAN puts grey tin, the reference for Sn, about 0.1 eV per atom too far below white tin, the metal (against the real difference in Mehl et al., arXiv:2010.07168). So a metal's formation energy can be about 0.1 eV too high for each Sn atom, as our fit to measured intermetallics also finds, with a wide scatter. That changes its energy above the hull only where elemental Sn is a competing phase."], "values": {"sites": {"Sr": {"Vzz_1e21_V_per_m2": 0.0}, "In": {"Vzz_1e21_V_per_m2": 0.0}, "Sn": {"Vzz_1e21_V_per_m2": 5.18, "asymmetry": 0.0, "Vzz_axis": "along ⟨111⟩"}}}, "structure": {"cell": {"a": 8.909}, "sites": [["Sr", "4a", 0, 0, 0], ["In", "4c", 0.25, 0.25, 0.25], ["Sn", "16e", 0.6258, 0.6258, 0.6258]], "relaxed_in": "r²SCAN", "starting_structure": "a calculated one from the Alexandria database"}, "ground_state": {"method": "r²SCAN", "program": "dft", "energy_above_hull_meV_per_atom": 147, "magnetic_order": "none"}, "notes_on_the_results": {"notes": ["Among the atoms of Sn, Vzz lies along 4 different directions.", "By Löwdin's projections, Sn's p orbital along the axis of Vzz holds 0.74 electrons, and the two across it 0.87 each on average. These counts move charge from anions to cations, so they compare only between sites with like neighbours, and to about 0.03 electron. In our tests an imbalance of under 0.2 electron followed the gradient poorly.", "The remaining notes are on the crystal's structure and ground state.", "Another structure of this formula, one from Alexandria in space group Immm, lies 101 meV per atom below the crystal."]}, "run_times": {"this_property": ["r²SCAN single point with electric field gradients, 2 runs (6 atoms): 18 s (10×10×10 k-mesh) and 28 s (13×13×13 k-mesh) on 4 vCPUs (Intel Xeon).", "r²SCAN single point (6 atoms, 8×8×8 k-mesh): 15 s on 4 vCPUs (Intel Xeon).", "Together these used 4.1 vCPU-minutes."]}}